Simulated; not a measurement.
{"formula": "Mo2Br8Cl", "space_group": "C2/m", "property": "electric field gradients and quadrupole couplings", "method": {"name": "r²SCAN+U+rVV10 (U = 2.7 eV on Mo)", "program": "dft", "known_error": "In our tests on 74 crystals, none a known magnet or with a U, 83 quadrupole couplings lay typically 10% from the measured ones, but small ones can be far off, and in four salts with nearly degenerate d orbitals Fe's Mössbauer splittings were mostly 1.6 to 3 times too large."}, "notes": ["The gradients are for atoms at rest. Vzz is the tensor's principal value of largest size. A coupling is the size of eQVzz/h, for the isotope's tabulated quadrupole moment Q (Stone, IAEA, INDC(NDS)-0833, 2021). A site's number counts its element's sites in the structure's order.", "The gradients are those of the magnetic state, whose order, uneven filling of the orbitals or slight distortion can give a site a gradient or an asymmetry that the structure's symmetry forbids. Where it makes a site's atoms differ, the largest is given. An NQR line leaves out the hyperfine field of that order, which would split it.", "The remaining notes are on the crystal's structure and ground state.", "r²SCAN+U+rVV10 can choose the wrong magnetic order, or give one to a crystal that really has none."], "caution": "Some of these results are doubtful; see the notes after them.", "values": {"sites": {"Mo": {"Vzz_1e21_V_per_m2": 5.36, "asymmetry": 0.4, "isotope": "95Mo", "quadrupole_coupling_size_MHz": 2.85, "highest_NQR_line_MHz": 0.831}, "Br1": {"Vzz_1e21_V_per_m2": -28.9, "asymmetry": 0.48, "isotope": "79Br", "quadrupole_coupling_size_MHz": 216, "highest_NQR_line_MHz": 112}, "Br2": {"Vzz_1e21_V_per_m2": -26.1, "asymmetry": 0.99, "isotope": "79Br", "quadrupole_coupling_size_MHz": 195, "highest_NQR_line_MHz": 113}, "Br3": {"Vzz_1e21_V_per_m2": 20.8, "asymmetry": 0.64, "isotope": "79Br", "quadrupole_coupling_size_MHz": 155, "highest_NQR_line_MHz": 82.9}, "Cl": {"Vzz_1e21_V_per_m2": 20.3, "asymmetry": 0.18, "Vzz_axis": "towards a neighbouring Mo", "isotope": "35Cl", "quadrupole_coupling_size_MHz": 40.1, "highest_NQR_line_MHz": 20.1}}}, "structure": {"cell": {"a": 8.14, "b": 11.297, "c": 8.057, "beta": 90}, "sites": [["Mo", "4i", 0.1093, 0, 0.2885], ["Br", "4i", 0.2068, 0, 0.5888], ["Br", "4i", 0.3907, 0, 0.1929], ["Br", "8j", 0.0627, 0.2149, 0.2918], ["Cl", "2a", 0, 0, 0]], "relaxed_in": "r²SCAN+U+rVV10 (U = 2.7 eV on Mo)", "starting_structure": "a calculated one from the Alexandria database"}, "ground_state": {"method": "r²SCAN+U+rVV10", "program": "dft", "energy_above_hull_meV_per_atom": 175, "magnetic_order": "antiferromagnetic"}, "notes_on_the_results": {"notes": ["By Löwdin's projections, Cl's p orbital along the axis of Vzz holds 1.62 electrons, and the two across it 1.93 each on average. These counts move charge from anions to cations, so they compare only between sites with like neighbours, and to about 0.03 electron. In our tests such counts followed large changes of a gradient, but not always those of about 10%.", "Where the asymmetry is near 1, Vzz's sign and axis say little.", "The remaining notes are on the crystal's structure and ground state.", "The electrons with a U may settle in several states, and this is the lowest that a search found in this cell.", "A U works against bonds between atoms of Mo or W, and favours moments in their place. In this crystal, atoms of Mo or W have moments, and their polyhedra share edges or faces. Not all such neighbours really bond. But if these do, their moments, their couplings and the gap may be false, and a form with shorter bonds may be more stable.", "The gap in r²SCAN+U+rVV10 may be too narrow, but a U on Mo or W can also open a gap in a crystal that is really a metal."]}, "run_times": {"this_property": ["r²SCAN+U+rVV10 single point with electric field gradients (22 atoms, 147 k-points, spin-polarised): 2.5 min on 16 vCPUs (Intel Xeon).", "r²SCAN+U+rVV10 single point (22 atoms, 147 k-points, spin-polarised): 1.8 min on 16 vCPUs (AMD EPYC).", "Together these used 69 vCPU-minutes."]}}